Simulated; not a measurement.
{"formula": "Y2AuZn5", "space_group": "Cmcm", "property": "electric field gradients and quadrupole couplings", "method": {"name": "r²SCAN", "program": "dft", "known_error": "These runs use's own PAW data, which differ from the ground state's."}, "notes": ["The gradients are for atoms at rest. Vzz is the tensor's principal value of largest size. A coupling is the size of eQVzz/h, for the isotope's tabulated quadrupole moment Q (Stone, IAEA, INDC(NDS)-0833, 2021). A site's number counts its element's sites in the structure's order.", "Spin–orbit coupling is left out, which can move the gradients at and beside Au. In our tests it moved some heavy elements' by next to nothing, and Bi's in Bi₂Se₃ by over half."], "caution": "Some of these results are doubtful; see the notes after them.", "structure": {"cell": {"a": 4.203, "b": 16.037, "c": 8.918}, "sites": [["Y", "4a", 0, 0, 0], ["Y", "4c", 0, 0.1956, 0.25], ["Au", "4c", 0, 0.5518, 0.25], ["Zn", "4c", 0, 0.3929, 0.25], ["Zn", "8f", 0, 0.1881, 0.6089], ["Zn", "8f", 0, 0.3477, 0.5199]], "relaxed_in": "r²SCAN", "starting_structure": "a calculated one from the Alexandria database"}, "values": {"sites": {"Y1": {"Vzz_1e21_V_per_m2": -4.65, "asymmetry": 0.8}, "Y2": {"Vzz_1e21_V_per_m2": -3.62, "asymmetry": 0.47}, "Au": {"Vzz_1e21_V_per_m2": 25.7, "asymmetry": 0.17, "Vzz_axis": "along a", "isotope": "197Au", "quadrupole_coupling_size_MHz": 340, "highest_NQR_line_MHz": 171}, "Zn1": {"Vzz_1e21_V_per_m2": 4.04, "asymmetry": 0.6, "isotope": "67Zn", "quadrupole_coupling_size_MHz": 11.9, "highest_NQR_line_MHz": 3.37}, "Zn2": {"Vzz_1e21_V_per_m2": 4.31, "asymmetry": 0.32, "isotope": "67Zn", "quadrupole_coupling_size_MHz": 12.7, "highest_NQR_line_MHz": 3.74}, "Zn3": {"Vzz_1e21_V_per_m2": 3.86, "asymmetry": 0.09, "isotope": "67Zn", "quadrupole_coupling_size_MHz": 11.4, "highest_NQR_line_MHz": 3.41}}}, "ground_state": {"method": "r²SCAN", "program": "dft", "energy_above_hull_meV_per_atom": 17, "magnetic_order": "none"}, "notes_on_the_results": {"notes": ["By Löwdin's projections in the DFT code, Au's d orbitals hold 9.65 electrons, and dxy + dx²−y² − (dxz + dyz)/2 − dz² is 0.00, with z along the axis of Vzz. These counts move charge from anions to cations, so they compare only between sites with like neighbours, and to about 0.03 electron. A positive imbalance makes Vzz more positive, but uneven p orbitals, which aren't counted, often outweigh it.", "The gradient at Au is less sure than the known error says. Those of linear gold(I) were 11 to 38% too small, and those of square-planar gold(III) up to 1.9 mm/s off, most of all where the measured one is near zero.", "At Y1, Y2, Zn1, Zn2 and Zn3, a coarser mesh of k-points may change the gradient by up to a quarter, or by 0.04 × 10²¹ V/m² where it is small."]}, "run_times": {"this_property": ["r²SCAN single point with electric field gradients (16 atoms, 600 k-points): 1.8 min on 4 vCPUs (Intel Xeon).", "r²SCAN single point with electric field gradients on a coarser k-mesh as a check (16 atoms, 288 k-points): 65 s on 4 vCPUs (Intel Xeon).", "r²SCAN single point (16 atoms, 288 k-points): 22 s on 16 vCPUs (AMD EPYC).", "Together these used 17 vCPU-minutes."]}}